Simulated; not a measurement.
{"formula": "LiCd2IO6", "space_group": "R-3", "property": "effective masses", "method": {"name": "r²SCAN without spin–orbit coupling or phonons, as the bare bands' conductivity masses, averaged over each edge's carriers at 300 K", "program": "The DFT code and BoltzTraP2 26.3.1", "known_error": "In our tests against HSE06 with spin–orbit coupling, r²SCAN's mean masses were 8% off for the electrons of 12 semiconductors and 13% off for the holes of nine, which were mostly too light."}, "notes": ["A carrier's mass is the harmonic mean over directions.", "The distance to the next band is the least at one k-point, among the states within 0.1 eV of the edge.", "The remaining notes are on the crystal's structure and ground state.", "The gap of an oxide of Zn, Cd, In or tetravalent Sn in r²SCAN is often half the real one."], "values": {"electron_mass_mₑ": 0.34, "electron_masses_by_direction_mₑ": {"in the ab plane": 0.34, "along c": 0.33}, "electron_density_of_states_mass_mₑ": 0.33, "effective_density_of_conduction_states_at_300_K_per_cm3": 4.8e+18, "conduction_bottom_at": "Γ", "distance_to_the_next_conduction_band_eV": 2.76, "hole_mass_mₑ": 2.8, "hole_masses_by_direction_mₑ": {"in the ab plane": 2.6, "along c": 3.1}, "hole_density_of_states_mass_mₑ": 4.3, "effective_density_of_valence_states_at_300_K_per_cm3": 2.3e+20, "valence_top_at": "Γ", "distance_to_the_next_valence_band_eV": 0.0}, "structure": {"cell": {"a": 5.468, "c": 13.473}, "sites": [["Li", "3a", 0, 0, 0], ["Cd", "6c", 0, 0, 0.2585], ["I", "3b", 0, 0, 0.5], ["O", "18f", 0.0304, 0.4159, 0.2478]], "relaxed_in": "r²SCAN", "starting_structure": "a calculated one from the Alexandria database"}, "ground_state": {"method": "r²SCAN", "program": "dft", "energy_above_hull_meV_per_atom": 0, "magnetic_order": "none"}, "notes_on_the_results": {"notes": ["Two bands meet at the valence top, to within 5 meV."]}, "run_times": {"this_property": ["r²SCAN single point with band energies, 3 runs (10 atoms, 98 k-points): from 10 s (bands at 76 k-points) to 15 s (bands at 108 k-points) on 4 vCPUs (Intel Xeon), summing to 38 s.", "r²SCAN single point with band energies, 3 runs (10 atoms, 98 k-points): from 8 s to 10 s (both of those: bands at 320 k-points) on 16 vCPUs (Intel Xeon), summing to 27 s.", "BoltzTraP2, band interpolation and Boltzmann transport (10 atoms, 4 bands, 447 irreducible k-points): 23 s on 4 vCPUs (AMD EPYC).", "Together these used 11 vCPU-minutes."]}}